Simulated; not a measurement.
{"formula": "Cs3BaCa2Cl9", "space_group": "P-3m1", "property": "refractive index and optical absorption", "method": {"name": "r²SCAN+rVV10 by independent particles, moved to HSE06's gap, without excitons, local fields, phonons or spin–orbit coupling", "program": "dft", "known_error": "In our tests on 54 crystals with direct gaps over 1.2 eV, it missed the refractive index measured below the gap by 3% on average, while Abbe numbers were about a quarter too high, and absorption near the edge was often only half the measured."}, "notes": ["The onsets rest on HSE06's gap, which is too narrow in such halides, and leave out excitons, which lower a real edge and so take back part of that error. In our tests on five, that gap lay from 1.5 eV under the measured edge of absorption to 0.3 above it.", "The remaining notes are on the crystal's structure and ground state.", "The gap of a halide in r²SCAN+rVV10 is typically 25 to 35% too narrow, by our tests."], "values": {"refractive_index_at_long_wavelengths": 1.63, "electronic_permittivity": 2.67, "refractive_index_at_589_nm": 1.65, "refractive_index_at_589_nm_by_polarisation": {"across c": 1.65, "along c": 1.66}, "birefringence_at_long_wavelengths": 0.004, "birefringence_at_589_nm": 0.005, "abbe_number": 46, "onset_of_direct_absorption_at_1_per_μm_eV": 6.7, "onset_above_band_gap_eV": 0.24, "onset_of_direct_absorption_at_10_per_μm_eV": 7.19, "direct_absorption_at_589_nm_per_μm": 0, "efficiency_of_an_ideal_solar_cell_0.5_μm_thick_by_direct_absorption_percent": 0.0}, "structure": {"cell": {"a": 7.774, "c": 9.799}, "sites": [["Cs", "1a", 0, 0, 0], ["Cs", "2d", "1/3", "2/3", 0.3105], ["Ba", "1b", 0, 0, 0.5], ["Ca", "2d", "1/3", "2/3", 0.846], ["Cl", "3e", 0.5, 0, 0], ["Cl", "6i", 0.1726, 0.8274, 0.6867]], "relaxed_in": "r²SCAN+rVV10", "starting_structure": "a calculated one from the Alexandria database"}, "ground_state": {"method": "r²SCAN+rVV10", "program": "dft", "energy_above_hull_meV_per_atom": 45, "magnetic_order": "none"}, "notes_on_the_results": {"notes": ["Every transition is moved up by 0.72 eV, which makes the least direct gap 6.55 eV, as in HSE06. The band gap in HSE06 is 6.46 eV, and without phonons nothing is absorbed between the two.", "The transition across r²SCAN+rVV10's least direct gap, at Γ, is forbidden or nearly so: its Kane energy 2|p|²/m is under 0.01 eV. The first transition at that point whose mean Kane energy is 1 eV or more lies 0.13 eV higher.", "Up to 14 eV, the mean ε₂, smoothed by 0.1 eV, has peaks of 4.5 at 8.3 eV, 3.6 at 9.2 eV and 3.3 at 10.0 eV."]}, "run_times": {"this_property": ["HSE06 single point with band energies (15 atoms, 18 k-points, bands at 3 k-points): 47 s on 16 vCPUs (Intel Xeon).", "r²SCAN+rVV10 single point with independent-particle optics (15 atoms, 36 k-points, 171 bands, k·p interpolation between the k-points): 97 s on 4 vCPUs (Intel Xeon).", "r²SCAN+rVV10 single point with independent-particle optics (15 atoms, 36 k-points, 1 k-point for the optics, 69 empty bands): 56 s on 4 vCPUs (Intel Xeon).", "Together these used 23 vCPU-minutes."]}}